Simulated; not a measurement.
{"formula": "U3Si", "space_group": "I4/mcm", "property": "relaxed structure and ground state", "method": {"name": "r²SCAN0", "program": "dft", "in_general": "The crystal is relaxed with density functional theory in a plane-wave PAW code, using r²SCAN0, a hybrid of r²SCAN with a quarter of exact exchange, with spin. DFT starts from a learned potential's guess (PET-MAD or PET-OMat) where that lies near the starting structure, and from the starting structure too where the guess goes far. A few collinear magnetic orders are tried wherever a moment survives, and the relaxation keeps the starting symmetry unless such an order lowers it. All this is at 0 K, for perfectly ordered crystals, without zero-point energy, spin–orbit coupling, a Hubbard U or long-range dispersion forces. Here r²SCAN relaxes each crystal first and searches its magnetic orders. r²SCAN0 then relaxes it again on a coarser k-mesh, and its energy is corrected to the usual mesh by the change that r²SCAN shows between the two. In HSE06, where we tested it, that leaves an error of about 2 meV per atom in an insulator, and up to 20 in a metal. Where both functionals give a crystal no moments and a gap of over 0.15 eV, and r²SCAN shows that the coarser mesh displaces its structure, that is corrected in the same way.", "caveats": ["Elemental U has several states of the f electrons in r²SCAN0, and we haven't checked that the lowest is found. So a formation energy is less sure than usual.", "The moments on uranium are the spins alone, without the orbital moment, which opposes the spin and is usually as large or larger. The real moments on uranium, and their order, may be quite different, and in many such metals they vanish."]}, "notes": ["The moments on uranium are the spins alone, without the orbital moment, which opposes the spin and is usually as large or larger. The real moments on uranium, and their order, may be quite different, and in many such metals they vanish.", "Uranium has no stable isotope, so this crystal is radioactive.", "r²SCAN0 began from r²SCAN's result, and ran on a coarser k-mesh. Its energy is corrected to the usual mesh by the change that r²SCAN shows between the two, which in a metal leaves it uncertain by 5 to 20 meV per atom.", "Elemental U has several states of the f electrons in r²SCAN0, and we haven't checked that the lowest is found. So a formation energy is less sure than usual."], "caution": "Some of these results are doubtful; see the notes after them.", "structure": {"cell": {"a": 6.473, "c": 8.779}, "sites": [["U", "4b", 0, 0.5, 0.25], ["U", "8h", 0.2444, 0.7444, 0], ["Si", "4a", 0, 0, 0.25]], "relaxed_in": "r²SCAN0", "starting_structure": "a measured one from the Crystallography Open Database", "before_relaxation": {"space_group": "I4/mcm", "cell": {"a": 6.033, "c": 8.69}, "sites": [["U", "4b", 0, 0.5, 0.25], ["U", "8h", 0.226, 0.726, 0], ["Si", "4a", 0, 0, 0.25]]}}, "values": {"volume_Å3_per_atom": 22.99, "density_g_per_cm3": 13.4, "formation_energy_eV_per_atom": -0.65, "band_gap_eV": 0.0, "magnetic_order": "ferrimagnetic", "net_spin_moment_μB_per_formula_unit": 3.65, "largest_atomic_spin_moment_μB": 2.59}, "measured": ["Measured at an unlisted temperature: a = 6.033 Å and c = 8.690 Å (Kimmel and Nadiv, Acta Crystallographica B 31, 1351, 1975; COD 2106537). The relaxed volume is 16.3% larger. In the measured cell, the relaxed fractional coordinates put every atom within 0.16 Å of its measured place."], "notes_on_the_results": {"notes": ["Relaxed U₃Si: space group I4/mcm, 8 atoms in the primitive cell, 22.99 Å³ per atom, 13.40 g/cm³", "Neighbours: U1 has 8 U (4 at 3.13 and 4 at 3.21 Å) and 4 Si at 3.24 Å [cuboctahedron]. U2 has 8 U (2 at 3.13, 2 at 3.21 and 4 at 3.24 Å) and 4 Si at 3.17 Å [cuboctahedron]. Si has 12 U (8 at 3.17 and 4 at 3.24 Å) [cuboctahedron].", "Formation energy: −0.650 eV per atom, from α-U (space group Cmcm) and Si (space group Fd-3m).", "Magnetism: ferrimagnetic, with a net moment of 3.65 μB per formula unit (μ₀M = 0.463 T). Spins are opposed in half of the U1–U2 pairs at 3.13 Å and in half at 3.21 Å. The moments within atomic spheres, whose radii are about 0.4 of each atom's shortest bond and so grow with it, are U1 2.59; U2 2.57 and −2.11; Si −0.05 μB. r²SCAN puts a state with other moments lower, but this is the lowest that r²SCAN0 reached. In r²SCAN itself, the best order with opposed spins lies 4.0 meV per magnetic atom above parallel spins.", "A second start, with a U on the open shells, didn't converge in at least one of the states that were compared. So a lower state may have been missed, which can lie 0.2 eV per atom below this one.", "This order shifts atoms by up to 0.03 Å, which is averaged out in the structure above.", "r²SCAN had relaxed the crystal to 19.06 Å³ per atom.", "Band gap (r²SCAN0): none, so it is a metal."]}, "run_times": {"this_calculation": ["r²SCAN single point, 20 runs: from 10 s (8 atoms, 200 k-points, light settings) to 5.2 min (8 atoms, 200 k-points, spin-polarised, light settings) on 4 vCPUs, summing to 35 min.", "r²SCAN single point, 5 runs (16 atoms, spin-polarised): from 38 s (100 k-points, light settings) to 7.2 min (256 k-points) on 16 vCPUs (AMD EPYC), summing to 12 min.", "r²SCAN relaxation, 3 runs (spin-polarised): from 85 s (8 atoms, 7×7×7 k-mesh, 7 steps) to 4.9 min (16 atoms, 300 k-points, 5 steps) on 16 vCPUs (AMD EPYC), summing to 8.0 min.", "r²SCAN0 single point, 3 runs (spin-polarised): from 6.0 min (8 atoms, 108 k-points) to 17 min (16 atoms, 54 k-points) on 16 vCPUs (AMD EPYC), summing to 29 min.", "PBEsol+U single point, 4 runs (spin-polarised): from 9 s (8 atoms, 16 k-points) to 86 s (16 atoms, 8 k-points) on 4 vCPUs (AMD EPYC), summing to 2.4 min.", "PBEsol+U search for the lowest filling of the orbitals, 2 runs (spin-polarised, light settings): 3.4 min (8 atoms, 16 k-points) and 3.7 min (16 atoms, 8 k-points) on 4 vCPUs (AMD EPYC).", "r²SCAN0 single point, with its SCF unconverged, 2 runs (16 atoms, 54 k-points, spin-polarised): 5.0 to 85 min each on 16 vCPUs (AMD EPYC).", "r²SCAN0 relaxation, 4 runs (spin-polarised): from 14 min (8 atoms, 75 k-points, 4 steps) to 82 min (16 atoms, 54 k-points, 9 steps) on 16 vCPUs, summing to 2.5 h.", "Together these used 80 vCPU-hours."]}}